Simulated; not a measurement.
{"material": "amorphous Si₅₇Mg₃₇Ge₆ oxide", "family": "silicate glasses and oxynitrides", "design": {"base": "Si", "second": "Mg", "second_percent": 37, "third": "Ge", "third_percent": 6, "fourth": null, "fourth_percent": 0, "nitrogen": 0}, "nominal_atomic_percent": {"Ge": 2.28, "Mg": 14.07, "O": 61.98, "Si": 21.67}, "method": "One cell of this glass, which learned potentials quenched from the melt and DFT then relaxed. One cell's values scatter about the glass's. Springs kept the hot anions from pairing. So fast a quench leaves more disorder than a real glass has, and the composition may really crystallise or unmix. VASP then calculated the cells in r²SCAN+rVV10 at one k-point, without spin. A cell counts as relaxed if no force is over 0.15 eV/Å. A learned potential proposes how the ions follow a strain or a field, and directions in which it slides are pinned. That can leave one cell's modulus a fifth too high. The moduli are Voigt's averages, an upper bound. Neighbours are counted within 1.32 times the cation's usual distance to its three nearest anions, and their means are over the cations. The mean bond length averages each kind of bond's median. The formation energy is from the elements' crystals and molecules, whose runs had their own cutoff and k-meshes, with no correction. The electrons' responses are plain r²SCAN's. The spectrum is of independent electrons on a finer mesh, with the empty bands raised by HSE06's shift. Tauc's line is fitted where α is 30,000 to 200,000 per cm, and no gap is given where it ends well below the cells' lowest transitions. The index is at 633 nm, from ε∞ in a finite field, with that spectrum's dispersion.", "check_against_measurements": {"summary": "Against measurements on dense films and bulk glasses of oxides and oxynitrides, this method's mean error, and its root-mean-square error in a change, were: density 1% low and 5% (45 cases); Young's modulus 18% low and 21% (29 cases); index 1% high and 3% (34 cases); dielectric constant κ 3% low and 37% (76 cases); Tauc gap 13% low and 23% (31 cases, and 1 with no value). Over amorphous materials of all sorts, they were 1% high and 2% for 50 bond lengths, and 1% high and 13% for 53 coordination numbers. No formation energy or thermal conductivity was compared.", "properties": {"density": {"bar": "met", "least_change_taken_as_resolved": "12%"}, "Young's modulus": {"bar": "missed, with an error in a change of 21% (23% among films), against a bar of 11% and 64% for predicting no change", "least_change_taken_as_resolved": "26%"}, "refractive index": {"bar": "missed, with an error in a change of 4.1% among films, against a bar of 3.5% and 19% for predicting no change", "least_change_taken_as_resolved": "7%"}, "dielectric constant κ": {"bar": "missed, with an error in a change of 37% (45% among films), against a bar of 15% and 90% for predicting no change", "least_change_taken_as_resolved": "57%"}, "Tauc gap": {"bar": "missed, with an error in a change of 23%, against a bar of 9% and 39% for predicting no change", "least_change_taken_as_resolved": "26%"}, "mean bond length": {"bar": "missed, with an error in a change of 2.7% among films, against a bar of 2% and 22% for predicting no change", "least_change_taken_as_resolved": "4%"}, "mean coordination number": {"bar": "missed, with an error in a change of 13% (15% among films), against a bar of 10% and 69% for predicting no change", "least_change_taken_as_resolved": "17%"}}}, "atoms_in_the_cell": {"Ge": 2, "Mg": 14, "O": 62, "Si": 22}, "density_g_per_cm3": 2.612, "youngs_modulus_gpa": 64.913, "mean_coordination": 4.105, "mean_bond_length_angstrom": 1.772, "formation_energy_ev_per_atom": -2.876, "static_dielectric_constant": 5.673, "refractive_index": 1.548, "tauc_gap_ev": 5.741, "bulk_modulus_gpa": 43.368, "shear_modulus_gpa": 25.954, "electronic_dielectric_constant": 2.363, "hse06_gap_between_levels_at_gamma_ev": 4.986, "failures": [], "structure_from_the_learned_potential": {"cubic_cell_side_angstrom": 11.012, "positions_angstrom": {"Ge": [[2.767, 5.21, 10.618], [7.03, 9.808, 3.287]], "Mg": [[10.045, 5.261, 1.863], [10.408, 4.908, 7.495], [8.282, 0.193, 5.65], [4.523, 5.392, 5.238], [2.214, 5.71, 7.782], [5.62, 10.39, 6.114], [6.692, 1.209, 1.198], [7.141, 5.492, 3.951], [2.185, 10.436, 7.334], [0.966, 7.888, 9.304], [4.893, 10.616, 10.753], [1.862, 5.963, 3.004], [1.691, 8.67, 4.836], [7.813, 9.075, 0.331]], "O": [[0.406, 6.71, 1.704], [4.185, 0.367, 6.915], [8.34, 5.234, 1.007], [8.305, 9.892, 9.475], [4.44, 3.189, 6.894], [7.106, 7.79, 8.514], [9.44, 8.47, 7.619], [4.762, 8.659, 5.697], [9.162, 5.354, 3.685], [2.489, 1.757, 8.088], [2.315, 6.523, 9.586], [4.395, 2.968, 2.427], [9.556, 6.203, 6.099], [9.691, 10.74, 4.521], [6.002, 4.964, 2.275], [9.06, 2.021, 5.811], [3.554, 5.038, 3.662], [1.145, 4.107, 7.953], [8.361, 8.646, 3.743], [9.473, 8.284, 0.712], [2.402, 8.538, 6.791], [6.254, 4.494, 5.516], [7.358, 9.991, 6.971], [1.315, 4.305, 10.889], [6.691, 10.949, 4.56], [3.902, 4.341, 9.571], [5.639, 6.724, 4.308], [4.585, 8.391, 8.304], [6.872, 2.353, 6.99], [3.767, 6.32, 6.764], [1.115, 9.824, 8.915], [0.847, 4.27, 2.471], [7.448, 2.805, 1.784], [2.804, 0.839, 3.16], [1.768, 10.621, 5.293], [4.736, 0.77, 1.29], [2.739, 2.065, 5.451], [10.682, 8.484, 5.35], [2.353, 2.287, 1.098], [0.283, 1.854, 6.888], [5.465, 9.018, 3.102], [6.571, 0.722, 10.195], [9.071, 1.045, 10.748], [6.168, 4.597, 8.197], [0.698, 6.207, 4.576], [5.41, 6.405, 9.937], [0.377, 6.824, 7.66], [0.516, 0.197, 0.186], [1.021, 8.729, 0.213], [6.233, 4.052, 10.808], [0.477, 1.765, 4.273], [9.03, 3.743, 7.949], [10.968, 9.017, 2.842], [7.397, 10.423, 1.719], [8.612, 1.079, 8.213], [10.652, 4.005, 5.514], [3.132, 7.799, 3.815], [5.918, 8.907, 10.583], [3.05, 10.431, 10.535], [10.726, 2.586, 0.943], [0.199, 2.06, 9.434], [3.53, 5.362, 1.192]], "Si": [[1.128, 3.348, 1.211], [3.875, 7.933, 6.912], [1.516, 10.16, 10.475], [8.458, 2.434, 7.34], [1.929, 1.001, 4.505], [10.626, 1.46, 10.817], [5.473, 4.817, 9.632], [8.042, 0.512, 9.626], [7.139, 4.224, 1.173], [9.871, 9.267, 4.038], [10.911, 8.195, 1.358], [5.714, 7.875, 9.379], [10.655, 2.374, 5.497], [10.328, 5.45, 4.771], [1.043, 2.518, 8.164], [4.39, 4.572, 2.382], [5.99, 3.696, 6.869], [3.556, 1.837, 6.822], [8.013, 9.05, 8.082], [4.706, 8.002, 4.098], [3.581, 1.641, 1.963], [10.318, 7.55, 6.645]]}}, "structure_relaxed_by_dft": {"cubic_cell_side_angstrom": 11.003, "positions_angstrom": {"Ge": [[2.762, 5.204, 10.608], [7.013, 9.795, 3.274]], "Mg": [[10.047, 5.28, 1.855], [10.373, 4.926, 7.529], [8.261, 0.196, 5.637], [4.536, 5.372, 5.244], [2.194, 5.711, 7.76], [5.602, 10.389, 6.112], [6.696, 1.217, 1.192], [7.146, 5.501, 3.958], [2.172, 10.426, 7.319], [0.981, 7.892, 9.28], [4.905, 10.593, 10.761], [1.876, 5.97, 3.02], [1.682, 8.654, 4.832], [7.812, 9.054, 0.33]], "O": [[0.428, 6.711, 1.718], [4.164, 0.362, 6.921], [8.354, 5.231, 0.974], [8.296, 9.87, 9.466], [4.437, 3.194, 6.868], [7.089, 7.769, 8.502], [9.419, 8.466, 7.595], [4.743, 8.657, 5.685], [9.164, 5.361, 3.673], [2.487, 1.783, 8.094], [2.311, 6.516, 9.567], [4.41, 2.977, 2.425], [9.541, 6.198, 6.093], [9.676, 10.738, 4.515], [6.019, 4.973, 2.273], [9.051, 2.017, 5.807], [3.565, 5.042, 3.663], [1.12, 4.118, 7.955], [8.353, 8.633, 3.73], [9.479, 8.27, 0.703], [2.384, 8.523, 6.792], [6.278, 4.484, 5.512], [7.331, 9.989, 6.968], [1.3, 4.313, 10.891], [6.673, 10.936, 4.55], [3.891, 4.31, 9.569], [5.635, 6.718, 4.314], [4.572, 8.386, 8.299], [6.864, 2.33, 6.989], [3.763, 6.312, 6.754], [1.113, 9.83, 8.909], [0.854, 4.276, 2.487], [7.455, 2.808, 1.786], [2.812, 0.848, 3.153], [1.768, 10.604, 5.279], [4.745, 0.776, 1.288], [2.728, 2.059, 5.451], [10.669, 8.48, 5.332], [2.364, 2.303, 1.093], [0.281, 1.855, 6.882], [5.448, 9.002, 3.082], [6.566, 0.714, 10.182], [9.07, 1.026, 10.746], [6.158, 4.583, 8.192], [0.707, 6.212, 4.592], [5.379, 6.39, 9.928], [0.372, 6.828, 7.652], [0.527, 0.191, 0.207], [1.035, 8.717, 0.209], [6.224, 4.043, 10.805], [0.474, 1.761, 4.258], [9.01, 3.737, 7.953], [10.964, 9.021, 2.832], [7.383, 10.411, 1.702], [8.616, 1.065, 8.206], [10.637, 4.0, 5.51], [3.117, 7.783, 3.808], [5.919, 8.887, 10.578], [3.063, 10.419, 10.525], [10.722, 2.577, 0.961], [0.194, 2.053, 9.438], [3.54, 5.367, 1.186]], "Si": [[1.128, 3.351, 1.225], [3.865, 7.926, 6.905], [1.525, 10.152, 10.471], [8.454, 2.423, 7.338], [1.925, 0.998, 4.495], [10.624, 1.451, 10.825], [5.459, 4.8, 9.626], [8.042, 0.501, 9.618], [7.147, 4.227, 1.167], [9.863, 9.266, 4.025], [10.919, 8.192, 1.356], [5.699, 7.858, 9.372], [10.644, 2.37, 5.487], [10.326, 5.444, 4.77], [1.031, 2.524, 8.166], [4.403, 4.583, 2.378], [5.994, 3.684, 6.863], [3.547, 1.843, 6.826], [7.992, 9.036, 8.069], [4.694, 7.99, 4.09], [3.591, 1.653, 1.96], [10.306, 7.55, 6.629]]}}, "run_times": ["melt and quench on the learned potential PET-MAD-S 1.6 (with VASP's single points, to correct its pressure), 6 runs (97 to 100 atoms): 4,791 to 7,715 s each on 4 vCPUs (AMD EPYC).", "r²SCAN+rVV10 relaxation in VASP, 6 runs (97 to 100 atoms): 326 to 623 s each on 16 vCPUs (AMD EPYC, Intel Xeon).", "r²SCAN response to a field in VASP, 4 runs (100 atoms): 896 to 1,931 s each on 16 vCPUs (AMD EPYC).", "r²SCAN+rVV10 force constants in VASP, 4 runs (100 atoms): 839 to 1,338 s each on 16 vCPUs (AMD EPYC).", "r²SCAN+rVV10 elastic constants in VASP, 6 runs (97 to 100 atoms): 1,202 to 2,142 s each on 16 vCPUs (AMD EPYC, Intel Xeon).", "HSE06 levels in VASP, 4 runs (100 atoms): 109 to 216 s each on 16 vCPUs (AMD EPYC).", "r²SCAN optical spectrum in VASP, 4 runs (100 atoms): 380 to 571 s each on 16 vCPUs (AMD EPYC, Intel Xeon)."]}